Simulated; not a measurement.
{"formula": "K2CuGa3Se6", "space_group": "C2/c", "property": "a calculation that gave no result", "of": "a U for most anions' p and metals' d shells, and the gap", "method": {"name": "ACBN0, starting from the crystal as relaxed in r²SCAN+rVV10", "program": "Octopus 16.4", "in_general": "ACBN0 gives most anions' p shells and most metals' filled or filling d shells a U, from their Hartree–Fock energy, self-consistently in PBEsol without spin–orbit coupling. Its orbitals aren't orthogonalised, which can change gaps by 1 eV. A magnet starts from its ground state's order, and its orbitals' states aren't searched. On 67 crystals, four magnetic, our tests missed measured gaps by 0.5 eV on average, and by up to 2.4. Our own scripts read the gaps from them."}, "notes": ["Its times may leave out other runs that it had begun."], "structure": {"cell": {"a": 10.986, "b": 11.01, "c": 20.649, "beta": 97.7}, "sites": [["K", "8f", 0.0861, 0.1924, 0.0811], ["K", "8f", 0.1706, 0.4331, 0.4187], ["Cu", "8f", 0.2505, 0.3129, 0.2501], ["Ga", "4e", 0, 0.0576, 0.25], ["Ga", "4e", 0, 0.5679, 0.25], ["Ga", "8f", 0.0336, 0.1874, 0.8817], ["Ga", "8f", 0.2173, 0.437, 0.6192], ["Se", "8f", 0.0867, 0.3003, 0.5484], ["Se", "8f", 0.1008, 0.4336, 0.1814], ["Se", "8f", 0.114, 0.0569, 0.6798], ["Se", "8f", 0.1349, 0.1922, 0.3186], ["Se", "8f", 0.1497, 0.3177, 0.82], ["Se", "8f", 0.1887, 0.0741, 0.9518]], "relaxed_in": "r²SCAN+rVV10", "starting_structure": "a measured one from the Crystallography Open Database"}, "notes_on_the_results": {"notes": ["The calculation was stopped at our limit on time or memory, which doesn't show that ACBN0 fails here."]}, "run_times": {"this_calculation": ["Octopus, PBEsol ACBN0 self-consistent DFT+U ground state, unfinished (48 atoms, 2×2×2 k-mesh, 46×46×122 real-space grid): 34 min on 60 vCPUs (Intel Xeon)."]}}